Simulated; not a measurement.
{"material": "amorphous SiO₂/largely crystalline HfO₂ with an oxide layer of U, at 3.6×10¹⁴ cations/cm²", "family": "thinner and thicker dipole layers between amorphous silica and largely crystalline hafnia", "design": {"dopant": "U", "codopant": null, "share": 50, "cations": 4}, "added_cations_1e14_per_cm2": {"U": 3.63}, "method": "Learned potentials made this structure. NEP89 quenched the two films, and PET-MAD relaxed them, and then, with every mass set to 25 u, melted the middle of the stack at 5000 K, held it at 3200 K for 4.5 ps, cooled it to 1400 K in 9 ps and then to 100 K, and relaxed it. r²SCAN at 500 eV (PAW, Γ point, dipole correction) then relaxed it for up to 12 steps, towards 0.12 eV/Å. Atoms tagged 0 stayed where the potentials put them, and those tagged 2 moved as one body. The undoped stacks' and crystalline oxides' values were calculated beforehand in the DFT code, with the same PAW files. A threshold shift is the vacuum step of a blank, which is the same stack with a layer of HfO₂, less this stack's. The blank's layer has as many cations as this one. What HSE06 adds to the blank is taken from a blank with eight. No cell was tested for whether bonds still join the silica to the hafnia.", "check_against_measurements": "At this dose the method failed its check. With La, Al and Y, mean shifts from the blank were 0.165 V off, where predicting no shift gives 0.166, though the three came out in the measured order. From the stack with no layer, which wasn't the check's zero, they were 0.05 V off. The measured values were interpolated or scaled from other doses, and the other elements and quantities are unchecked at this one. No measured shift was compared for U.", "limits": "There is no silicon channel, gate metal or fixed charge, and the layer was put at the interface by hand. The potentials have no explicit long-range electrostatics. PET-MAD's energies favour large dipoles more than r²SCAN's do, so it probably exaggerates differences between layers. The slab's free faces can set its gap. The melt's height is fixed by an assumed volume for each oxide, which the added thickness mostly repeats.", "note": "This is one small glass. Its step scatters from glass to glass by 0.6 to 1.2 V, depending on the layer, so only the mean of many is a prediction. A state's shares are as the DFT code divides it among the atoms, and another division would give other shares.", "zero_of_the_shifts": "The blank only adds HfO₂ to HfO₂, which should shift nothing, yet its vacuum step lies 0.21 ± 0.05 V from that of the stack with no layer, for an unknown cause. So the zero of these shifts is unsure by about that much, and those from the blank were mostly more negative than the measured ones.", "threshold_shift_of_all_cells_V": {"mean": -0.295, "standard_error": 0.068, "cells": 122, "mean_from_the_stack_with_no_layer": -0.094}, "r2SCAN": {"vacuum_step_hafnia_less_silica_eV": -0.434, "slab_gap_eV": 1.16, "highest_filled_state_shares": {"O": 0.96, "Si": 0.0, "Hf": 0.04, "U": 0.0}, "lowest_empty_state_shares": {"O": 0.1, "Si": 0.0, "Hf": 0.0, "U": 0.9}, "threshold_shift_V": -1.882, "largest_force_left_eV_per_angstrom": 0.102, "dopants": {"U": {"effective_coordination_number": 3.95, "oxygen_bond_angstrom": 1.975, "share_of_its_oxygens_on_Si": 0.0, "share_of_its_oxygens_on_Hf": 0.88}}, "Si_O_Si_bridges": 47, "oxygens_on_one_Si": 2, "O_O_bonds": 0}, "structure_from_the_learned_potentials": {"cell_angstrom": [10.5, 10.5, 29.0], "elements": "O O Si O Si O O O O O Si Si O O O O O O O Si O O Si O O O O O Si O O O O Si O Si O Si O O Si O O O Si O O O Si O Si Si Si Si Si O O O O O O O O O Si Si Si Si O Si O Si Hf O O O Hf Hf O O O O O O Hf Hf O O O O O O O O O O O O O O O Hf Hf O O Hf Hf O O Hf Hf O O O Hf O O Hf Hf Hf O Hf O O O O O Hf O O Hf Hf O Hf O O O O Hf Hf O O Hf Hf U O O O O O U O O O O U O O O U", "tags": "0001001101111000001110110011010100000101011001001011111111001111100000001122122121212221211112212222221121111222212211221121211222112111121211121111111111111111", "positions_angstrom": [[3.497, 2.172, 6.549], [4.709, 10.22, 8.876], [0.591, 2.062, 8.91], [7.468, 2.6, 9.609], [2.102, 1.363, 6.559], [1.678, 7.81, 5.451], [0.636, 2.117, 10.513], [3.4, 3.271, 11.401], [9.574, 1.588, 8.567], [8.47, 0.404, 10.765], [6.961, 4.072, 10.062], [9.596, 5.14, 11.601], [5.778, 4.249, 11.171], [1.025, 2.388, 5.893], [9.637, 4.157, 6.642], [4.038, 8.484, 6.103], [7.383, 0.137, 8.518], [5.687, 0.768, 6.709], [4.841, 7.699, 11.077], [4.252, 4.607, 11.683], [10.408, 5.89, 10.401], [10.448, 8.305, 9.184], [4.594, 1.014, 9.841], [8.254, 4.611, 10.891], [1.365, 6.654, 7.831], [8.922, 6.267, 8.262], [8.373, 7.588, 10.546], [2.341, 7.828, 10.1], [2.509, 8.99, 6.209], [8.799, 9.15, 12.655], [2.26, 10.498, 5.684], [3.657, 9.51, 17.245], [4.19, 7.248, 8.479], [8.236, 1.189, 9.386], [9.948, 6.637, 5.916], [6.011, 10.142, 7.85], [7.526, 5.428, 6.222], [3.786, 7.088, 10.043], [5.747, 3.474, 6.623], [5.59, 9.636, 12.415], [4.978, 2.168, 7.163], [9.259, 6.35, 12.648], [10.37, 3.864, 12.364], [4.911, 2.234, 8.806], [9.001, 5.64, 6.77], [6.851, 7.361, 12.723], [5.216, 6.1, 6.583], [1.629, 1.094, 8.107], [0.341, 2.293, 12.078], [0.963, 3.523, 8.27], [5.396, 8.06, 12.546], [9.526, 7.009, 9.557], [5.726, 0.693, 12.492], [3.18, 1.852, 12.07], [8.342, 7.636, 12.182], [3.614, 5.576, 10.546], [4.031, 5.0, 13.244], [1.742, 1.917, 12.813], [6.573, 4.87, 8.676], [2.074, 9.091, 7.761], [2.059, 0.118, 15.065], [5.772, 1.195, 10.954], [9.796, 1.235, 12.711], [10.282, 6.213, 17.831], [8.581, 0.233, 12.35], [6.244, 4.941, 7.069], [4.938, 7.596, 7.111], [1.471, 7.997, 8.757], [6.199, 8.6, 7.383], [1.042, 6.544, 6.232], [1.518, 5.007, 5.948], [0.704, 3.779, 6.668], [1.639, 6.927, 17.386], [7.374, 1.995, 16.253], [6.567, 6.598, 21.734], [10.067, 4.075, 21.544], [7.706, 1.782, 18.348], [8.317, 5.483, 22.026], [8.313, 9.362, 23.48], [1.393, 0.043, 19.898], [6.567, 4.074, 21.542], [8.416, 5.444, 19.889], [3.067, 6.597, 21.736], [1.189, 5.388, 15.171], [4.816, 5.484, 22.026], [1.315, 0.235, 22.012], [8.32, 6.923, 23.546], [8.018, 0.336, 19.875], [10.066, 1.354, 21.726], [2.47, 7.741, 18.936], [9.18, 2.742, 19.365], [5.277, 5.941, 15.83], [6.637, 3.578, 18.215], [4.814, 9.363, 23.484], [4.817, 6.922, 23.549], [5.069, 10.324, 15.219], [6.564, 9.326, 21.531], [4.815, 4.109, 23.495], [10.067, 6.6, 21.724], [4.814, 1.667, 23.541], [10.067, 9.329, 21.529], [6.567, 8.072, 23.117], [6.578, 5.531, 19.131], [4.831, 10.225, 19.849], [3.067, 9.324, 21.53], [3.518, 5.048, 15.281], [10.132, 4.583, 19.186], [4.084, 1.886, 17.565], [1.432, 2.99, 19.342], [1.315, 5.483, 22.025], [10.067, 8.071, 23.111], [1.317, 4.109, 23.497], [1.316, 1.666, 23.543], [4.496, 7.837, 13.832], [3.067, 8.072, 23.117], [3.066, 1.35, 21.725], [1.367, 5.47, 19.877], [3.033, 9.548, 19.251], [10.066, 2.816, 23.124], [6.566, 2.816, 23.122], [6.649, 8.448, 16.153], [0.124, 10.455, 16.136], [8.315, 4.109, 23.499], [2.984, 7.063, 15.871], [3.065, 4.073, 21.541], [2.435, 3.132, 15.423], [0.484, 8.563, 16.731], [4.815, 0.234, 22.01], [1.312, 6.922, 23.546], [6.566, 1.35, 21.728], [0.273, 1.443, 19.023], [2.911, 4.358, 19.333], [8.316, 1.667, 23.545], [4.687, 8.201, 15.772], [8.447, 8.494, 18.383], [10.381, 3.672, 17.305], [9.458, 0.802, 17.608], [1.315, 9.362, 23.483], [6.977, 0.023, 15.822], [8.316, 0.237, 22.011], [6.087, 7.468, 19.039], [7.237, 0.854, 13.17], [6.638, 9.336, 19.407], [3.066, 2.816, 23.12], [6.744, 4.206, 15.985], [7.477, 5.782, 17.282], [1.492, 0.875, 17.436], [10.352, 1.886, 15.192], [6.589, 0.096, 17.776], [4.715, 5.141, 19.848], [3.302, 1.034, 16.174], [8.474, 4.234, 15.141], [4.398, 1.446, 13.11], [8.831, 9.786, 15.494], [8.996, 6.878, 15.194], [8.738, 7.622, 16.778], [2.775, 5.063, 17.473], [5.025, 3.458, 15.532], [3.25, 0.862, 10.758], [0.327, 3.707, 15.345]]}, "structure_after_r2SCAN": {"cell_angstrom": [10.5, 10.5, 29.0], "elements": "O O Si O Si O O O O O Si Si O O O O O O O Si O O Si O O O O O Si O O O O Si O Si O Si O O Si O O O Si O O O Si O Si Si Si Si Si O O O O O O O O O Si Si Si Si O Si O Si Hf O O O Hf Hf O O O O O O Hf Hf O O O O O O O O O O O O O O O Hf Hf O O Hf Hf O O Hf Hf O O O Hf O O Hf Hf Hf O Hf O O O O O Hf O O Hf Hf O Hf O O O O Hf Hf O O Hf Hf U O O O O O U O O O O U O O O U", "tags": "0001001101111000001110110011010100000101011001001011111111001111100000001122122121212221211112212222221121111222212211221121211222112111121211121111111111111111", "positions_angstrom": [[3.497, 2.172, 6.549], [4.709, 10.22, 8.876], [0.591, 2.062, 8.91], [7.467, 2.593, 9.567], [2.102, 1.363, 6.559], [1.678, 7.81, 5.451], [0.685, 2.104, 10.505], [3.476, 3.375, 11.533], [9.574, 1.588, 8.567], [8.531, 0.409, 10.75], [7.017, 4.067, 10.034], [9.662, 5.117, 11.558], [5.882, 4.244, 11.173], [1.025, 2.388, 5.893], [9.637, 4.157, 6.642], [4.038, 8.484, 6.103], [7.383, 0.137, 8.518], [5.687, 0.768, 6.709], [4.803, 7.829, 11.086], [4.392, 4.685, 11.692], [10.458, 5.898, 10.372], [10.448, 8.305, 9.184], [4.65, 1.018, 9.852], [8.348, 4.554, 10.831], [1.365, 6.654, 7.831], [8.922, 6.267, 8.262], [8.377, 7.561, 10.521], [2.339, 7.821, 10.098], [2.509, 8.99, 6.209], [8.835, 9.116, 12.626], [2.26, 10.498, 5.684], [4.158, 10.033, 17.162], [4.19, 7.248, 8.479], [8.236, 1.189, 9.386], [9.948, 6.637, 5.916], [6.011, 10.142, 7.85], [7.526, 5.428, 6.222], [3.805, 7.131, 10.048], [5.747, 3.474, 6.623], [5.927, 9.657, 12.328], [4.978, 2.168, 7.163], [9.284, 6.313, 12.603], [10.459, 3.859, 12.332], [4.911, 2.234, 8.806], [9.001, 5.64, 6.77], [6.875, 7.29, 12.659], [5.216, 6.1, 6.583], [1.629, 1.094, 8.107], [0.431, 2.27, 12.075], [0.963, 3.523, 8.27], [5.492, 8.132, 12.506], [9.543, 7.003, 9.545], [5.861, 0.718, 12.504], [3.286, 1.91, 12.092], [8.371, 7.603, 12.153], [3.735, 5.611, 10.535], [4.308, 5.204, 13.211], [1.838, 1.948, 12.806], [6.573, 4.87, 8.676], [2.074, 9.091, 7.761], [2.589, 0.503, 15.061], [5.841, 1.202, 10.946], [9.941, 1.156, 12.694], [10.77, 6.514, 17.718], [8.691, 0.207, 12.322], [6.244, 4.941, 7.069], [4.938, 7.596, 7.111], [1.471, 7.997, 8.757], [6.199, 8.6, 7.383], [1.042, 6.544, 6.232], [1.518, 5.007, 5.948], [0.704, 3.779, 6.668], [2.202, 7.107, 17.512], [7.817, 2.29, 16.052], [7.199, 6.873, 21.512], [10.699, 4.35, 21.322], [8.194, 2.082, 18.132], [8.949, 5.758, 21.804], [8.944, 9.637, 23.258], [1.996, 0.353, 19.704], [7.199, 4.349, 21.32], [8.976, 5.73, 19.686], [3.698, 6.873, 21.514], [1.687, 5.647, 15.007], [5.448, 5.759, 21.804], [1.947, 0.51, 21.79], [8.952, 7.198, 23.324], [8.716, 0.612, 19.65], [10.698, 1.63, 21.504], [3.116, 8.087, 18.876], [9.61, 3.068, 19.161], [5.822, 6.074, 15.584], [7.108, 3.874, 17.989], [5.446, 9.638, 23.262], [5.448, 7.198, 23.327], [5.503, 10.662, 15.093], [7.196, 9.601, 21.308], [5.447, 4.384, 23.273], [10.699, 6.876, 21.502], [5.446, 1.942, 23.319], [10.699, 9.604, 21.306], [7.199, 8.348, 22.894], [7.126, 5.846, 18.959], [5.483, 10.575, 19.666], [3.698, 9.599, 21.308], [3.948, 5.303, 15.278], [10.706, 4.831, 19.033], [4.182, 2.501, 17.837], [1.769, 3.225, 19.243], [1.947, 5.758, 21.803], [10.699, 8.346, 22.889], [1.949, 4.384, 23.275], [1.948, 1.942, 23.321], [4.647, 8.106, 13.845], [3.698, 8.347, 22.895], [3.697, 1.625, 21.502], [2.032, 5.697, 19.568], [3.647, 9.885, 19.185], [10.698, 3.092, 22.902], [7.198, 3.091, 22.9], [7.073, 8.733, 15.929], [0.637, 10.73, 16.014], [8.947, 4.384, 23.276], [3.549, 7.34, 16.02], [3.696, 4.349, 21.319], [2.814, 3.364, 15.298], [1.004, 8.868, 16.678], [5.446, 0.509, 21.788], [1.943, 7.197, 23.324], [7.198, 1.626, 21.506], [0.613, 1.644, 19.01], [3.537, 4.328, 19.112], [8.948, 1.942, 23.322], [5.082, 8.671, 15.704], [8.995, 8.756, 18.209], [10.866, 4.048, 17.066], [9.942, 1.131, 17.417], [1.947, 9.637, 23.261], [7.455, 0.285, 15.616], [8.948, 0.512, 21.789], [6.599, 7.784, 18.853], [7.402, 0.935, 13.152], [7.253, 9.613, 19.218], [3.698, 3.091, 22.898], [7.156, 4.454, 15.834], [7.955, 6.074, 17.066], [1.9, 1.277, 17.317], [10.733, 2.209, 15.01], [7.118, 0.378, 17.59], [5.268, 5.346, 19.596], [3.709, 1.528, 16.241], [8.894, 4.507, 14.987], [4.523, 1.469, 13.085], [9.342, 10.057, 15.342], [9.658, 7.161, 15.031], [9.315, 7.881, 16.607], [3.285, 5.235, 17.335], [5.34, 3.629, 15.596], [3.31, 0.944, 10.768], [0.726, 4.013, 15.123]]}, "run_times": ["melt and quench of 2 cells with the learned potential PET-MAD, 64 runs (160 atoms): 1,976 to 4,891 s each on 4 vCPUs (AMD EPYC, Intel Xeon).", "r²SCAN relaxation, 128 runs (160 atoms): 357 to 4,882 s each on 16 vCPUs (AMD EPYC, Intel Xeon).", "HSE06 single point, 4 runs (160 atoms): 571 to 777 s each on 16 vCPUs (AMD EPYC)."]}